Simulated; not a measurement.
{"formula": "MgCl2·10H2O", "space_group": "C2/m", "property": "band gap", "method": {"name": "HSE06, without phonons or spin–orbit coupling, but for the values that name the coupling", "program": "dft", "known_error": "In our tests on crystals of molecules or rare-gas atoms, HSE06's gap was 2 to 4.6 eV narrower than our G₀W₀'s and 3.8 narrower than one measured band gap, though 0.3 above one edge of absorption."}, "notes": ["Coordinates of k are in the reciprocal axes of the conventional cell."], "structure": {"cell": {"a": 10.521, "b": 7.475, "c": 7.856, "beta": 117.05}, "sites": [["Mg", "2a", 0, 0, 0], ["O", "4h", 0, 0.2428, 0.5], ["O", "4i", 0.0614, 0, 0.7861], ["O", "4i", 0.3903, 0, 0.0843], ["O", "8j", 0.1547, 0.1963, 0.1296], ["H", "4i", 0.3163, 0, 0.126], ["H", "4i", 0.4825, 0, 0.1989], ["H", "8j", 0.0472, 0.1016, 0.7], ["H", "8j", 0.0739, 0.3223, 0.4993], ["H", "8j", 0.1435, 0.3063, 0.0548], ["H", "8j", 0.1825, 0.2379, 0.2588], ["Cl", "4i", 0.296, 0, 0.5585]], "relaxed_in": "r²SCAN+rVV10", "starting_structure": "a calculated one from the Materials Cloud three-dimensional crystals database, as copied in the data set Massive Atomic Diversity"}, "values": {"band_gap_eV": 6.54, "gap_type": "indirect, but nearly direct", "valence_top_at": "zone-boundary point k = (1, 0, 0)", "conduction_bottom_at": "Γ", "least_direct_gap_eV": 6.56, "least_direct_gap_at": "Γ", "band_gap_with_spin_orbit_eV": 6.54}, "ground_state": {"method": "r²SCAN+rVV10", "program": "dft", "energy_above_hull_meV_per_atom": 1, "band_gap_eV": 5.59, "magnetic_order": "none"}, "notes_on_the_results": {"notes": ["Spin–orbit coupling doesn't change the gap in r²SCAN on this structure, and so is taken not to change HSE06's."]}, "run_times": {"this_property": ["HSE06 single point with band energies (33 atoms, 18 k-points, bands at 4 k-points): 21 s on 16 vCPUs (AMD EPYC).", "r²SCAN single point (33 atoms, 36 k-points): 8 s on 4 vCPUs (AMD EPYC).", "r²SCAN single point (33 atoms, 144 k-points): 8 s on 16 vCPUs (AMD EPYC).", "r²SCAN single point with band energies (33 atoms, 36 k-points, bands at 79 k-points): 7 s on 16 vCPUs (AMD EPYC).", "r²SCAN single point with band energies (33 atoms, 36 k-points, bands at 10 k-points): 11 s on 4 vCPUs (AMD EPYC).", "r²SCAN+SOC single point with band energies (33 atoms, 36 k-points, with a search for the band edges over many further k-points): 21 s on 16 vCPUs (Intel Xeon).", "Together these used 16 vCPU-minutes.", "Of these, the runs added for a study of the band edges with spin–orbit coupling (methods run: r²SCAN, r²SCAN+SOC) used 11 vCPU-minutes.", "A calculation may also rest on runs that weren't added for it."]}}